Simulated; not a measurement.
{"formula": "K2ZnSiSe4", "space_group": "Fddd", "property": "spin–orbit splittings at the band edges", "method": {"name": "r²SCAN with spin–orbit coupling", "program": "dft", "known_error": "In our tests on 11 semiconductors with no atom heavier than tellurium, r²SCAN's split-off energies were typically 5% under the measured ones (in Carrier and Wei, arXiv:cond-mat/0403409), while its gaps are usually too narrow, and its spin splittings have had only one test against measurement (Sakano et al., arXiv:1205.3005)."}, "notes": ["The bands, and so the gap, were made self-consistent with spin–orbit coupling, with no atom moved.", "The crystal has an inversion, which with time reversal keeps every level twofold, so no band's spins are split.", "Coordinates of k are in the reciprocal axes of the conventional cell.", "The remaining notes are on the crystal's structure and ground state.", "The gap in r²SCAN+rVV10 is typically 20 to 30% too narrow, by our tests."], "values": {"r²SCAN_gap_without_the_coupling_eV": 3.04, "r²SCAN_gap_with_the_coupling_eV": 3.04, "valence_top_at": "Γ", "conduction_bottom_at": "near k = (0.28, 0.97, 0.99)", "valence_spin_splitting_meV": 0, "valence_spin_splitting_coefficient_α_eV_Å": 0, "conduction_spin_splitting_meV": 0, "conduction_spin_splitting_coefficient_α_eV_Å": 0}, "structure": {"origin_choice": 2, "cell": {"a": 6.023, "b": 13.305, "c": 22.463}, "sites": [["K", "16g", 0.125, 0.125, 0.4412], ["Zn", "8a", 0.125, 0.125, 0.125], ["Si", "8b", 0.125, 0.125, 0.625], ["Se", "32h", 0.1002, 0.278, 0.933]], "relaxed_in": "r²SCAN+rVV10", "starting_structure": "a calculated one from the Alexandria database"}, "ground_state": {"method": "r²SCAN+rVV10", "program": "dft", "energy_above_hull_meV_per_atom": 6, "magnetic_order": "none"}, "notes_on_the_results": {"notes": ["Without the coupling, neither edge is a threefold level that lies clear of the other bands, so no split-off energy is given."]}, "run_times": {"this_property": ["r²SCAN single point, 2 runs (16 atoms): 10 s (20 k-points) and 29 s (96 k-points) on 4 vCPUs (Intel Xeon).", "r²SCAN single point with band energies (16 atoms, 20 k-points, bands at 46 k-points): 8 s on 16 vCPUs (AMD EPYC).", "r²SCAN single point with band energies, 2 runs (16 atoms, 20 k-points): 24 s (bands at 15 k-points) and 27 s (bands at 25 k-points) on 4 vCPUs (Intel Xeon).", "r²SCAN+SOC single point with band energies (16 atoms, 20 k-points, with a search for the band edges over many further k-points): 32 s on 16 vCPUs (Intel Xeon).", "Together these used 17 vCPU-minutes."]}}